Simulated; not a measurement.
{"material": "amorphous SiO₂/largely crystalline HfO₂ with an oxide layer of 50% Al and 50% Po", "family": "dipole layers between amorphous silica and largely crystalline hafnia", "design": {"dopant": "Al", "codopant": "Po", "share": 50}, "added_cations_1e14_per_cm2": {"Al": 3.63, "Po": 3.63}, "method": "Learned potentials made this structure. NEP89 quenched the two films, and PET-MAD relaxed them, and then, with every mass set to 25 u, melted the middle of the stack at 5000 K, held it at 3200 K for 4.5 ps, cooled it to 1400 K in 9 ps and then to 100 K, and relaxed it. r²SCAN at 500 eV (PAW, Γ point, dipole correction) then relaxed it for up to 12 steps, towards 0.12 eV/Å. Atoms tagged 0 stayed where the potentials put them, and those tagged 2 moved as one body. The undoped stacks' and crystalline oxides' values were calculated beforehand in the DFT code, with the same PAW files. A threshold shift is the vacuum step of a blank, which is the same stack with a layer of HfO₂, less this stack's.", "check_against_measurements": "This method missed its check: for six elements, differences between mean shifts were 0.32 V off, where 0.25 was allowed and predicting no change gives 0.44. That supports a large change's direction, and not its size. The other quantities are unchecked. Measured with Al alone, in other stacks: +40 mV for each 10¹⁴/cm² (Suarez-Segovia et al., IEEE Electron Device Letters), and +0.12 V for 0.56 nm of its oxide (Zheng et al., IEEE Transactions on Electron Devices, 2022). No measured shift was compared for Po.", "limits": "There is no silicon channel, gate metal or fixed charge, and the layer was put at the interface by hand. The potentials have no explicit long-range electrostatics. PET-MAD's energies favour large dipoles more than r²SCAN's do, so it probably exaggerates differences between layers. The slab's free faces can set its gap. The melt's height is fixed by an assumed volume for each oxide, which the added thickness mostly repeats.", "note": "This is one small glass. Its step scatters from glass to glass by 0.6 to 1.2 V, depending on the layer, so only the mean of many is a prediction. A state's shares are as the DFT code divides it among the atoms, and another division would give other shares.", "zero_of_the_shifts": "The blank only adds HfO₂ to HfO₂, which should shift nothing, yet its vacuum step lies 0.26 ± 0.05 V from that of the stack with no layer, for an unknown cause. So the zero of these shifts is unsure by about that much, and those from the blank were mostly more negative than the measured ones.", "threshold_shift_of_all_cells_V": {"mean": -0.625, "standard_error": 0.078, "cells": 123, "mean_from_the_stack_with_no_layer": -0.358}, "r2SCAN": {"vacuum_step_hafnia_less_silica_eV": -0.689, "slab_gap_eV": 2.798, "highest_filled_state_shares": {"Si": 0.0, "O": 0.95, "Hf": 0.05, "Al": 0.0, "Po": 0.0}, "lowest_empty_state_shares": {"Si": 0.03, "O": 0.46, "Hf": 0.01, "Al": 0.0, "Po": 0.5}, "threshold_shift_V": -1.244, "largest_force_left_eV_per_angstrom": 0.089, "dopants": {"Al": {"effective_coordination_number": 3.92, "oxygen_bond_angstrom": 1.747, "share_of_its_oxygens_on_Si": 0.44, "share_of_its_oxygens_on_Hf": 0.5}, "Po": {"effective_coordination_number": 3.7, "oxygen_bond_angstrom": 2.088, "share_of_its_oxygens_on_Si": 0.33, "share_of_its_oxygens_on_Hf": 0.53}}, "Si_O_Si_bridges": 40, "oxygens_on_one_Si": 16, "O_O_bonds": 0}, "structure_from_the_learned_potentials": {"cell_angstrom": [10.5, 10.5, 29.0], "elements": "Si O O O O Si Si O O O Si O Si O O Si Si O Si Si O O O O O O O Si O O Si O O O O O O O Si O Si Si O O Si O Si O O O O Si O O O O Si O O O Si O O Si O O Si O O Si Si Si O Hf Hf O O O O O O O O Hf O Hf O O O O O Hf O Hf O Hf O O O O O Hf Hf O O Hf Hf O O O O O Hf Hf O O O O Hf Hf O O O O Hf Hf O O O O Hf Hf O O Hf Hf O Hf Hf O O O Hf O O O O Al O Po O O Po O O O O Po Al Al O O Al O O Po", "tags": "0000010110110111001010101011001011000011011001010110110111100001101001002212221211111122212121211221211122121112221111221221121112222221122122111111111111111111111111", "positions_angstrom": [[2.89, 8.423, 5.769], [7.888, 6.806, 6.117], [8.286, 2.009, 7.095], [9.665, 8.575, 5.621], [4.387, 8.602, 5.193], [7.655, 4.028, 16.637], [6.776, 9.222, 8.65], [4.378, 3.638, 9.792], [1.394, 6.991, 12.068], [8.072, 8.752, 7.786], [1.28, 0.144, 15.013], [0.541, 5.216, 9.775], [1.938, 3.24, 6.836], [7.158, 10.492, 9.566], [3.686, 0.962, 18.154], [9.461, 5.523, 9.827], [1.843, 8.073, 8.31], [3.144, 2.26, 6.356], [10.276, 6.704, 12.199], [1.388, 6.0, 6.31], [5.96, 1.96, 10.594], [4.971, 0.527, 5.603], [9.709, 7.678, 13.329], [1.742, 9.541, 5.411], [8.889, 2.778, 12.919], [8.966, 5.626, 8.305], [9.452, 6.858, 10.785], [8.752, 4.216, 12.258], [0.643, 9.047, 7.768], [0.4, 2.81, 6.531], [0.081, 1.257, 10.202], [2.182, 4.626, 6.073], [2.616, 9.329, 12.234], [10.063, 5.148, 12.705], [7.006, 9.18, 5.358], [5.868, 2.868, 6.048], [1.496, 6.551, 7.842], [10.315, 5.756, 6.013], [2.103, 0.384, 12.123], [6.232, 8.062, 9.724], [8.16, 8.385, 6.192], [6.36, 0.402, 10.931], [6.494, 4.206, 15.522], [10.125, 0.452, 6.141], [8.85, 5.644, 6.682], [0.516, 2.773, 10.554], [0.329, 9.528, 6.231], [1.788, 8.314, 9.862], [4.987, 1.571, 8.107], [9.395, 0.754, 11.116], [3.865, 7.434, 10.941], [9.874, 1.693, 7.113], [1.4, 0.416, 10.666], [5.072, 9.914, 11.013], [2.157, 7.042, 5.333], [8.678, 4.336, 10.615], [5.266, 8.275, 11.036], [2.415, 4.314, 11.189], [8.632, 2.781, 16.357], [5.635, 9.435, 7.523], [4.702, 1.822, 6.514], [6.578, 3.609, 8.409], [3.113, 8.473, 7.386], [2.389, 8.01, 11.307], [7.099, 0.405, 12.355], [1.97, 3.516, 8.42], [1.435, 3.912, 9.911], [10.328, 1.296, 8.597], [8.047, 4.34, 6.217], [5.517, 2.674, 9.178], [7.188, 3.207, 6.939], [5.518, 9.542, 5.91], [3.538, 2.165, 21.979], [0.037, 0.694, 23.372], [4.257, 4.168, 16.025], [7.033, 2.164, 21.984], [5.283, 4.652, 23.749], [5.288, 7.093, 23.8], [5.279, 8.589, 20.059], [5.289, 9.901, 23.745], [0.193, 0.876, 15.972], [5.313, 9.598, 17.828], [8.648, 8.961, 20.203], [3.83, 9.969, 19.527], [0.37, 6.493, 15.926], [8.89, 7.198, 17.623], [0.034, 4.692, 21.792], [0.032, 7.416, 21.987], [0.043, 9.943, 21.788], [7.086, 1.158, 18.1], [1.79, 9.898, 23.743], [5.081, 7.467, 18.042], [3.535, 4.693, 21.793], [3.508, 4.73, 19.693], [0.036, 2.167, 21.986], [4.569, 0.28, 16.285], [1.103, 9.043, 15.027], [3.536, 7.413, 21.989], [8.784, 4.652, 23.748], [7.065, 7.927, 17.965], [7.04, 7.412, 21.981], [5.373, 2.19, 18.548], [0.082, 3.135, 19.448], [1.924, 3.421, 20.166], [1.79, 1.84, 23.795], [3.538, 0.694, 23.37], [7.126, 4.88, 19.756], [8.782, 7.096, 23.807], [5.002, 2.228, 16.294], [1.167, 0.683, 13.417], [4.45, 6.278, 16.437], [3.542, 9.938, 21.788], [7.036, 5.946, 23.376], [8.784, 3.282, 22.274], [5.323, 3.465, 20.169], [5.307, 5.945, 19.35], [8.506, 6.108, 19.232], [0.156, 8.033, 18.325], [7.035, 0.696, 23.375], [8.785, 8.532, 22.272], [3.241, 8.417, 18.102], [1.783, 4.648, 23.748], [8.79, 9.905, 23.74], [8.906, 9.985, 17.994], [8.699, 0.77, 16.437], [1.785, 8.529, 22.272], [8.575, 5.376, 16.601], [1.782, 9.03, 20.063], [0.119, 1.222, 19.202], [5.284, 1.845, 23.802], [5.285, 3.284, 22.274], [5.289, 8.53, 22.273], [1.78, 7.09, 23.801], [7.036, 9.942, 21.791], [0.031, 5.944, 23.377], [6.97, 9.869, 19.177], [5.015, 9.123, 14.993], [1.786, 3.282, 22.272], [3.533, 5.944, 23.379], [8.8, 8.337, 15.751], [8.784, 1.845, 23.801], [7.037, 4.69, 21.793], [10.315, 9.791, 19.531], [6.379, 6.866, 14.733], [2.818, 0.427, 15.445], [2.343, 4.189, 15.515], [3.319, 1.504, 12.104], [6.441, 5.212, 14.104], [2.29, 6.139, 19.266], [0.323, 4.448, 15.783], [8.881, 0.173, 14.234], [5.45, 0.677, 19.951], [4.422, 7.3, 14.302], [5.762, 7.847, 12.514], [4.67, 4.928, 13.92], [3.952, 3.837, 17.97], [7.405, 4.917, 12.768], [7.343, 9.156, 14.331], [1.81, 7.702, 18.807], [8.746, 1.075, 12.693], [8.71, 3.467, 20.138], [6.814, 3.854, 18.017], [10.347, 7.9, 14.939], [0.396, 4.081, 17.754], [6.838, 0.1, 15.712], [4.07, 3.388, 11.82]]}, "structure_after_r2SCAN": {"cell_angstrom": [10.5, 10.5, 29.0], "elements": "Si O O O O Si Si O O O Si O Si O O Si Si O Si Si O O O O O O O Si O O Si O O O O O O O Si O Si Si O O Si O Si O O O O Si O O O O Si O O O Si O O Si O O Si O O Si Si Si O Hf Hf O O O O O O O O Hf O Hf O O O O O Hf O Hf O Hf O O O O O Hf Hf O O Hf Hf O O O O O Hf Hf O O O O Hf Hf O O O O Hf Hf O O O O Hf Hf O O Hf Hf O Hf Hf O O O Hf O O O O Al O Po O O Po O O O O Po Al Al O O Al O O Po", "tags": "0000010110110111001010101011001011000011011001010110110111100001101001002212221211111122212121211221211122121112221111221221121112222221122122111111111111111111111111", "positions_angstrom": [[2.89, 8.423, 5.769], [7.888, 6.806, 6.117], [8.286, 2.009, 7.095], [9.665, 8.575, 5.621], [4.387, 8.602, 5.193], [7.812, 4.295, 16.489], [6.776, 9.222, 8.65], [4.401, 3.67, 9.79], [1.43, 7.039, 12.064], [8.072, 8.752, 7.786], [1.38, 0.357, 14.897], [0.591, 5.26, 9.775], [1.938, 3.24, 6.836], [7.182, 10.507, 9.536], [3.853, 1.219, 18.001], [9.513, 5.571, 9.799], [1.843, 8.073, 8.31], [3.144, 2.26, 6.356], [10.298, 6.798, 12.155], [1.388, 6.0, 6.31], [6.003, 1.995, 10.58], [4.971, 0.527, 5.603], [9.756, 7.851, 13.224], [1.742, 9.541, 5.411], [8.948, 2.838, 12.828], [8.966, 5.626, 8.305], [9.494, 6.922, 10.728], [8.78, 4.28, 12.196], [0.643, 9.047, 7.768], [0.4, 2.81, 6.531], [0.17, 1.273, 10.175], [2.182, 4.626, 6.073], [2.661, 9.403, 12.19], [10.039, 5.259, 12.694], [7.006, 9.18, 5.358], [5.868, 2.868, 6.048], [1.496, 6.551, 7.842], [10.315, 5.756, 6.013], [2.232, 0.482, 12.044], [6.246, 8.072, 9.716], [8.16, 8.385, 6.192], [6.404, 0.441, 10.902], [6.617, 4.427, 15.402], [10.125, 0.452, 6.141], [8.85, 5.644, 6.682], [0.497, 2.814, 10.54], [0.329, 9.528, 6.231], [1.813, 8.334, 9.858], [4.987, 1.571, 8.107], [9.548, 0.682, 11.115], [3.904, 7.478, 10.974], [9.874, 1.693, 7.113], [1.579, 0.542, 10.557], [5.105, 9.967, 10.98], [2.157, 7.042, 5.333], [8.737, 4.377, 10.563], [5.306, 8.328, 11.036], [2.427, 4.306, 11.203], [8.775, 3.045, 16.16], [5.635, 9.435, 7.523], [4.702, 1.822, 6.514], [6.578, 3.609, 8.409], [3.113, 8.473, 7.386], [2.426, 8.059, 11.304], [7.191, 0.447, 12.296], [1.97, 3.516, 8.42], [1.451, 3.932, 9.912], [10.328, 1.296, 8.597], [8.047, 4.34, 6.217], [5.516, 2.683, 9.173], [7.188, 3.207, 6.939], [5.518, 9.542, 5.91], [3.724, 2.452, 21.803], [0.223, 0.982, 23.196], [4.384, 4.325, 15.888], [7.22, 2.451, 21.808], [5.469, 4.939, 23.573], [5.475, 7.38, 23.624], [5.428, 8.844, 19.892], [5.476, 10.188, 23.569], [0.32, 1.166, 15.822], [5.51, 9.878, 17.715], [8.84, 9.214, 20.014], [3.995, 10.251, 19.387], [0.605, 6.619, 15.645], [9.03, 7.453, 17.545], [0.221, 4.979, 21.616], [0.218, 7.703, 21.811], [0.229, 10.23, 21.612], [7.281, 1.416, 17.941], [1.976, 10.186, 23.567], [5.232, 7.749, 17.935], [3.721, 4.98, 21.618], [3.707, 5.001, 19.529], [0.222, 2.454, 21.81], [4.675, 0.477, 16.166], [1.168, 9.26, 14.947], [3.722, 7.7, 21.813], [8.97, 4.939, 23.572], [7.208, 8.177, 17.844], [7.226, 7.699, 21.805], [5.564, 2.437, 18.398], [0.262, 3.398, 19.305], [2.11, 3.722, 19.986], [1.976, 2.127, 23.62], [3.724, 0.981, 23.194], [7.312, 5.126, 19.598], [8.968, 7.383, 23.631], [5.134, 2.42, 16.083], [1.26, 0.845, 13.288], [4.536, 6.508, 16.31], [3.728, 10.225, 21.613], [7.222, 6.233, 23.2], [8.97, 3.569, 22.098], [5.505, 3.732, 19.996], [5.509, 6.198, 19.176], [8.703, 6.367, 19.139], [0.345, 8.288, 18.129], [7.221, 0.984, 23.199], [8.971, 8.819, 22.096], [3.412, 8.768, 17.867], [1.969, 4.935, 23.572], [8.976, 10.192, 23.564], [9.074, 10.217, 17.81], [8.813, 1.019, 16.289], [1.971, 8.816, 22.096], [8.703, 5.65, 16.483], [1.971, 9.297, 19.87], [0.276, 1.488, 19.031], [5.47, 2.132, 23.626], [5.471, 3.571, 22.098], [5.475, 8.817, 22.097], [1.966, 7.378, 23.626], [7.222, 10.229, 21.615], [0.217, 6.231, 23.201], [7.147, 10.144, 19.05], [5.105, 9.26, 14.981], [1.973, 3.569, 22.096], [3.719, 6.231, 23.203], [8.92, 8.464, 15.637], [8.97, 2.132, 23.625], [7.223, 4.977, 21.617], [10.504, 10.054, 19.353], [6.498, 7.024, 14.666], [2.927, 0.634, 15.295], [2.486, 4.317, 15.333], [3.482, 1.563, 12.073], [6.509, 5.403, 13.975], [2.591, 6.467, 19.016], [0.494, 4.599, 15.629], [9.009, 0.277, 14.163], [5.622, 0.957, 19.806], [4.526, 7.453, 14.32], [5.846, 7.956, 12.493], [4.749, 5.105, 13.791], [4.13, 4.051, 17.821], [7.391, 4.947, 12.629], [7.467, 9.291, 14.282], [2.009, 8.001, 18.581], [8.841, 1.131, 12.624], [8.887, 3.725, 19.963], [6.99, 4.084, 17.871], [10.467, 8.064, 14.818], [0.555, 4.347, 17.598], [6.958, 0.282, 15.582], [4.123, 3.474, 11.801]]}, "run_times": ["melt and quench of 2 cells with the learned potential PET-MAD, 64 runs (166 atoms): 2,505 to 5,119 s each on 4 vCPUs (AMD EPYC, Intel Xeon).", "r²SCAN relaxation, 127 runs (166 atoms): 404 to 3,787 s each on 16 vCPUs (AMD EPYC, Intel Xeon).", "HSE06 single point, 4 runs (166 atoms): 652 to 1,815 s each on 16 vCPUs (AMD EPYC, Intel Xeon)."]}